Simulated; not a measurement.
{"formula": "CoC4O4·6H2O", "space_group": "P2_1/c", "property": "Bader charges", "method": {"name": "r²SCAN+U+rVV10 (U = 2.3 eV on Co), with Bader's analysis of the density", "program": "our DFT code", "known_error": "In our tests on over 100 crystals, our DFT code's and VASP's mean charges of an element differed by 0.01 e in the median, and by about 0.3 e at most, in perchlorates, where our DFT code's match a calculation with all the electrons."}, "notes": ["Sites are numbered by element in the order of the structure's list, and are given only where an element's atoms differ by 0.05 e or more.", "A Bader charge is not an oxidation state: in a salt it's usually smaller, and in an alloy it also counts how the atoms share the space.", "Our own script averages the atoms' charges, and gives any maximum of the density on a bond between two like atoms of a non-metal or metalloid to those atoms.", "The remaining notes are on the crystal's structure and ground state.", "In our tests on oxides, the gap in r²SCAN with a U missed measured ones by 0.5 eV on average, and was about as often too wide as too narrow.", "r²SCAN+U+rVV10 can choose the wrong magnetic order, or give one to a crystal that really has none."], "caution": "The crystal's structure or ground state is in some doubt; see the notes after the results.", "values": {"mean_charges_e": {"Co": 1.47, "H": 0.64, "C": 0.86, "O": -1.26}, "charges_of_unlike_sites_e": {"C1": 1.85, "C2": -0.14}, "mean_basin_volumes_Å3": {"Co": 9.3, "H": 1.6, "C": 8.6, "O": 16.2}}, "structure": {"cell": {"a": 8.939, "b": 10.305, "c": 4.987, "beta": 95.78}, "sites": [["Co", "2a", 0, 0, 0], ["H", "4e", 0.0048, 0.2456, 0.8156], ["H", "4e", 0.1457, 0.5685, 0.0805], ["H", "4e", 0.1656, 0.1801, 0.8772], ["H", "4e", 0.2237, 0.6359, 0.343], ["H", "4e", 0.3765, 0.7254, 0.6752], ["H", "4e", 0.4865, 0.6655, 0.4808], ["C", "4e", 0.3137, 0.0562, 0.2507], ["C", "4e", 0.4436, 0.0166, 0.4317], ["O", "4e", 0.0619, 0.1656, 0.7979], ["O", "4e", 0.1243, 0.6117, 0.2491], ["O", "4e", 0.1879, 0.0066, 0.2895], ["O", "4e", 0.3351, 0.1354, 0.0677], ["O", "4e", 0.3813, 0.6936, 0.4913]], "relaxed_in": "r²SCAN+U+rVV10 (U = 2.3 eV on Co)", "starting_structure": "a calculated one from the Open Quantum Materials Database"}, "ground_state": {"method": "r²SCAN+U+rVV10", "program": "our DFT code", "energy_above_hull_meV_per_atom": 121, "magnetic_order": "ferromagnetic", "kind_of_order_is_decided_in_this_method": false}, "notes_on_the_results": {"notes": ["The remaining notes are on the crystal's structure and ground state.", "The magnetic order is undecided, since the lowest states are too close to rank with confidence."]}, "run_times": {"this_property": ["Our DFT code, r²SCAN+U+rVV10 single point with Bader charges (54 atoms, 96 k-points, spin-polarised): 2.2 min on 16 vCPUs (Intel Xeon)."]}}